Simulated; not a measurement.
{"material": "amorphous Dy₂Zr₂O₇ on monolayer MoS₂", "family": "amorphous insulators on monolayer channels", "design": {"channel": "MoS2", "host": "Zr", "guest": "Dy", "share": 0.5, "nitrogen": 0}, "what": "one cell of amorphous Dy₂Zr₂O₇", "formula": "Dy18Zr18O63", "method": "Quenched from the melt with the learned potential PET-MAD, which also gave the vibrations, and relaxed with its cell in r²SCAN (our DFT code). The gap with vibrations is from one snapshot, so its difference from the gap at rest is noisy. A gap is at Γ. It passes over one filled level for every 20 anions, and up to as many empty ones that are spread over fewer than ten atoms. The optical permittivity is from r²SCAN in VASP.", "check_against_measurements": {"summary": "This method failed its check, against 20 barriers for holes by photoemission on MoS₂ and WS₂ of one or more layers. A change of insulator was 1.31 eV off (root mean square), where 0.5 was allowed and predicting no change gives 1.28. The values were 1.0 eV off, and the worst, one each of TiO₂ and ZnO, 2.5 eV. Three changes of channel on silica were 0.95 eV off, against 0.57. Six conduction edges by internal photoemission were from 0.4 eV too low to 1.4 eV too high. These figures are from before hydrogen was tethered to the anions in the melt. The channel's gap, which the barrier for electrons subtracts, is unchecked, as are the density, the permittivity and the bonds.", "properties": {}}, "known_limit": "Where our DFT code holds a lanthanide's 4f shell in the core, it uses pslibrary's PAW files with an added f projector. That projector was set by agreement with VASP, so a repeat in VASP isn't wholly independent.", "caveats": ["The learned potential treated Dy as Y. DFT has Dy with its 4f shell in the core, so the edges leave out any 4f levels.", "By our own rule, a cell is partly crystallised if its cations' strongest Bragg peak is over half a perfect crystal's. Glassy ones have 0.15 to 0.4 of it, and some lie between.", "The hybrid's gaps of these glasses can miss those of real films by about 2 eV either way. Silica's is 9.9 eV against a measured 8.9 (Afanas'ev and Stesmans, 2000)."], "quench_ps": 13.8, "partly_crystallised": false, "density_g_cm3": 6.769, "optical_permittivity_zz": 4.106, "gap_ev": {"r2scan": 4.251, "hse06": 5.309, "dielectric_dependent_pbe0": 6.007, "dielectric_dependent_pbe0_with_vibrations": 5.754}, "cations": {"Dy": {"anions_around": 6.944, "median_bond_angstrom": 2.307}, "Zr": {"anions_around": 6.111, "median_bond_angstrom": 2.109}}, "largest_force_left_ev_angstrom": 0.038, "structure_from_learned_potential": {"lattice_angstrom": [[11.205, 0.0, 0.0], [0.0, 11.205, 0.0], [0.0, 0.0, 11.205]], "sites_fractional": [["Dy", 0.0701, 0.2717, 0.4526], ["O", 0.2211, 0.1924, 0.9122], ["O", 0.8004, 0.7233, 0.3129], ["Zr", 0.1308, 0.9518, 0.3326], ["Dy", 0.5464, 0.0565, 0.6421], ["Zr", 0.7354, 0.1653, 0.8181], ["Zr", 0.4708, 0.0682, 0.339], ["Dy", 0.2817, 0.3174, 0.7381], ["O", 0.7615, 0.0518, 0.9643], ["O", 0.6005, 0.1664, 0.4465], ["O", 0.7711, 0.9332, 0.4611], ["Zr", 0.4808, 0.3147, 0.5084], ["O", 0.0475, 0.4466, 0.9742], ["O", 0.9904, 0.5731, 0.248], ["O", 0.6889, 0.3033, 0.9287], ["Zr", 0.7914, 0.8614, 0.6357], ["Zr", 0.4962, 0.6225, 0.0582], ["O", 0.6454, 0.2489, 0.679], ["Dy", 0.5892, 0.6303, 0.6295], ["Zr", 0.8757, 0.0138, 0.1054], ["O", 0.6701, 0.4984, 0.7466], ["O", 0.9075, 0.4056, 0.7289], ["O", 0.473, 0.2889, 0.1028], ["O", 0.4341, 0.5192, 0.1896], ["Zr", 0.0385, 0.4282, 0.1565], ["Dy", 0.2927, 0.5502, 0.5404], ["O", 0.8343, 0.8369, 0.8186], ["O", 0.3076, 0.6906, 0.3878], ["Zr", 0.925, 0.7336, 0.9375], ["Dy", 0.1849, 0.6859, 0.2222], ["Dy", 0.2027, 0.5808, 0.9393], ["O", 0.8581, 0.3953, 0.1183], ["O", 0.3945, 0.699, 0.6368], ["O", 0.8219, 0.8483, 0.0555], ["Dy", 0.428, 0.8831, 0.1344], ["Dy", 0.7901, 0.1091, 0.3821], ["O", 0.2066, 0.5034, 0.1352], ["Dy", 0.4138, 0.1455, 0.9747], ["O", 0.358, 0.9489, 0.9578], ["O", 0.6115, 0.8188, 0.7374], ["Dy", 0.7854, 0.5873, 0.1759], ["O", 0.5284, 0.9329, 0.4826], ["O", 0.4192, 0.0709, 0.165], ["O", 0.6086, 0.4583, 0.4968], ["O", 0.2254, 0.7605, 0.8327], ["Zr", 0.0404, 0.5042, 0.6689], ["Zr", 0.231, 0.0506, 0.6151], ["O", 0.9272, 0.5041, 0.5194], ["O", 0.8294, 0.6032, 0.9826], ["O", 0.124, 0.3123, 0.2674], ["O", 0.5899, 0.9393, 0.2562], ["O", 0.4331, 0.5682, 0.8922], ["Zr", 0.0696, 0.1305, 0.8482], ["O", 0.5664, 0.0499, 0.8521], ["O", 0.3303, 0.7147, 0.0712], ["Zr", 0.6605, 0.8181, 0.3677], ["Dy", 0.4155, 0.8125, 0.8146], ["O", 0.1311, 0.1904, 0.6835], ["O", 0.33, 0.9579, 0.3707], ["O", 0.8792, 0.248, 0.4755], ["O", 0.072, 0.7915, 0.3481], ["O", 0.3946, 0.4459, 0.4015], ["O", 0.1422, 0.0911, 0.46], ["O", 0.3901, 0.2278, 0.367], ["O", 0.1606, 0.402, 0.56], ["O", 0.0099, 0.6572, 0.7891], ["Zr", 0.1126, 0.7899, 0.6845], ["O", 0.4171, 0.4257, 0.639], ["Dy", 0.6669, 0.312, 0.1309], ["Dy", 0.7774, 0.3857, 0.5821], ["O", 0.2018, 0.8773, 0.5473], ["Dy", 0.8633, 0.4185, 0.9165], ["O", 0.6713, 0.4557, 0.2674], ["Dy", 0.1782, 0.8904, 0.9847], ["O", 0.9094, 0.2101, 0.8547], ["O", 0.1968, 0.4882, 0.7699], ["O", 0.7496, 0.7087, 0.5526], ["Zr", 0.5363, 0.5497, 0.3351], ["O", 0.7437, 0.027, 0.6963], ["O", 0.9687, 0.0193, 0.2673], ["Zr", 0.681, 0.9005, 0.9013], ["O", 0.0229, 0.0189, 0.9962], ["O", 0.1195, 0.6474, 0.5735], ["O", 0.3773, 0.1776, 0.6079], ["O", 0.1263, 0.9721, 0.7651], ["O", 0.0785, 0.7245, 0.0332], ["O", 0.5891, 0.6899, 0.2109], ["O", 0.7668, 0.1418, 0.1914], ["Dy", 0.9394, 0.6818, 0.4422], ["O", 0.4391, 0.2931, 0.8485], ["O", 0.3798, 0.9467, 0.6705], ["Dy", 0.3314, 0.3556, 0.2236], ["O", 0.5378, 0.7019, 0.4442], ["O", 0.5528, 0.8007, 0.9846], ["Zr", 0.5549, 0.4258, 0.8608], ["O", 0.9605, 0.8303, 0.5974], ["O", 0.2112, 0.8939, 0.1793], ["Zr", 0.3796, 0.8221, 0.4962], ["O", 0.6227, 0.4985, 0.0212]]}, "structure_after_r2scan": {"lattice_angstrom": [[11.324, 0.451, -0.099], [0.451, 11.263, -0.007], [-0.099, -0.007, 10.742]], "sites_fractional": [["Dy", 0.0699, 0.2885, 0.4574], ["O", 0.2083, 0.196, 0.9117], ["O", 0.7886, 0.7091, 0.3147], ["Zr", 0.1397, 0.9459, 0.3391], ["Dy", 0.538, 0.0412, 0.6499], ["Zr", 0.7311, 0.1542, 0.816], ["Zr", 0.4688, 0.0899, 0.314], ["Dy", 0.2751, 0.3137, 0.7496], ["O", 0.7641, 0.0448, 0.9634], ["O", 0.6045, 0.1694, 0.4422], ["O", 0.7707, 0.9128, 0.4472], ["Zr", 0.4933, 0.306, 0.525], ["O", 0.0135, 0.514, 0.9639], ["O", 0.9833, 0.5792, 0.2378], ["O", 0.6745, 0.2869, 0.9309], ["Zr", 0.7887, 0.8494, 0.6366], ["Zr", 0.5045, 0.6149, 0.0474], ["O", 0.6006, 0.245, 0.6954], ["Dy", 0.6013, 0.6309, 0.6527], ["Zr", 0.8814, 0.0098, 0.1135], ["O", 0.6898, 0.4726, 0.7477], ["O", 0.9237, 0.4253, 0.7246], ["O", 0.4985, 0.2368, 0.1772], ["O", 0.4424, 0.5049, 0.1816], ["Zr", 0.0378, 0.4387, 0.145], ["Dy", 0.3045, 0.5504, 0.5548], ["O", 0.835, 0.8327, 0.825], ["O", 0.3344, 0.6828, 0.3773], ["Zr", 0.926, 0.7102, 0.942], ["Dy", 0.1943, 0.6831, 0.2186], ["Dy", 0.1959, 0.5966, 0.9365], ["O", 0.8652, 0.3915, 0.1098], ["O", 0.4031, 0.6961, 0.6341], ["O", 0.8274, 0.8461, 0.0672], ["Dy", 0.4072, 0.8781, 0.1411], ["Dy", 0.799, 0.1025, 0.4053], ["O", 0.2069, 0.4995, 0.123], ["Dy", 0.4068, 0.134, 0.9788], ["O", 0.3475, 0.947, 0.9518], ["O", 0.6149, 0.8246, 0.7379], ["Dy", 0.7757, 0.5766, 0.1747], ["O", 0.5339, 0.9365, 0.4733], ["O", 0.3647, 0.073, 0.1591], ["O", 0.6005, 0.4639, 0.5117], ["O", 0.2255, 0.7667, 0.8237], ["Zr", 0.0511, 0.5173, 0.6673], ["Zr", 0.2315, 0.0567, 0.6111], ["O", 0.9561, 0.4962, 0.4955], ["O", 0.7905, 0.6198, 0.9733], ["O", 0.1299, 0.3279, 0.2689], ["O", 0.5765, 0.9445, 0.2264], ["O", 0.4797, 0.5914, 0.8542], ["Zr", 0.059, 0.1418, 0.8393], ["O", 0.5627, 0.0404, 0.863], ["O", 0.3332, 0.7048, 0.0543], ["Zr", 0.6509, 0.8241, 0.3489], ["Dy", 0.4165, 0.8019, 0.8189], ["O", 0.1242, 0.2027, 0.6753], ["O", 0.3409, 0.9501, 0.3546], ["O", 0.88, 0.2536, 0.4844], ["O", 0.0784, 0.786, 0.3432], ["O", 0.3996, 0.442, 0.4089], ["O", 0.1475, 0.1009, 0.4509], ["O", 0.3762, 0.2244, 0.3977], ["O", 0.1781, 0.4041, 0.565], ["O", 0.0219, 0.6736, 0.78], ["Zr", 0.1146, 0.8, 0.6698], ["O", 0.4247, 0.4149, 0.6693], ["Dy", 0.6705, 0.306, 0.1419], ["Dy", 0.7985, 0.4185, 0.5633], ["O", 0.2029, 0.8847, 0.5297], ["Dy", 0.8292, 0.4298, 0.9023], ["O", 0.6757, 0.4541, 0.2808], ["Dy", 0.168, 0.8987, 0.9738], ["O", 0.8925, 0.22, 0.8343], ["O", 0.2071, 0.4973, 0.7702], ["O", 0.7762, 0.6778, 0.5844], ["Zr", 0.5292, 0.5516, 0.3434], ["O", 0.7399, 0.0298, 0.6733], ["O", 0.9722, 0.0139, 0.282], ["Zr", 0.6818, 0.8892, 0.9212], ["O", 0.0179, 0.0368, 0.9959], ["O", 0.1275, 0.6519, 0.5615], ["O", 0.3727, 0.1698, 0.6351], ["O", 0.1222, 0.9826, 0.7572], ["O", 0.0791, 0.7391, 0.0339], ["O", 0.5786, 0.6855, 0.2086], ["O", 0.773, 0.136, 0.2056], ["Dy", 0.9451, 0.6855, 0.4278], ["O", 0.4117, 0.3185, 0.9056], ["O", 0.3792, 0.9352, 0.6614], ["Dy", 0.3335, 0.3558, 0.2352], ["O", 0.5563, 0.7077, 0.4521], ["O", 0.5492, 0.7967, 0.9889], ["Zr", 0.5451, 0.4041, 0.8353], ["O", 0.9582, 0.841, 0.5897], ["O", 0.2084, 0.882, 0.1748], ["Zr", 0.3947, 0.8243, 0.4901], ["O", 0.6256, 0.4779, 0.0192]]}, "run_times": ["r²SCAN and HSE06 on the channel in our DFT code, 2 runs (3 to 12 atoms): 8 to 30 s each on 16 vCPUs (AMD EPYC, Intel Xeon).", "melt, quench and vibrations of the glass with PET-MAD, 6 runs (99 atoms): 1,645 to 2,192 s each on 4 vCPUs (AMD EPYC).", "r²SCAN relaxation of the glass in our DFT code, 6 runs (99 atoms): 100 to 491 s each on 16 vCPUs (AMD EPYC, Intel Xeon).", "levels of the glass in our DFT code, once with HSE06 and twice with dielectric-dependent PBE0, 6 runs (99 atoms): 226 to 477 s each on 16 vCPUs (AMD EPYC, Intel Xeon).", "melt and quench of the film with PET-MAD, 16 runs (122 atoms): 630 to 2,782 s each on 4 vCPUs (AMD EPYC, Intel Xeon).", "relaxation of the sheet on the film with PET-MAD and D3, 16 runs (158 atoms): 476 to 1,164 s each on 4 vCPUs (AMD EPYC).", "r²SCAN+rVV10 relaxation of the stack in our DFT code, 16 runs (158 atoms): 69 to 206 s each on 16 vCPUs (AMD EPYC, Intel Xeon)."]}